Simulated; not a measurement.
{"formula": "HfRuTe", "space_group": "F-43m", "property": "lattice thermal conductivity", "of": {"temperature_K": 600}, "method": {"name": "the phonons' Boltzmann equation with three-phonon, four-phonon and isotope scattering, and wave-like tunnelling between branches, on forces from r²SCAN", "program": "The DFT code, phono3py 4.13 and FourPhonon 1.3, with our own scripts for the force constants", "known_error": "In our test of r²SCAN near 300 K on 44 crystals that are bonded in three dimensions, it lay typically 13% above single crystals' measured values and 50% above polycrystals', and one in ten was off by a factor of 2."}, "notes": ["The crystal is taken as perfectly ordered, and any mixing of its elements on one kind of site, as in a solid solution, would usually lower the conductivity, and greatly if their masses differ widely.", "The conductivity is a mean over directions, for the perfect lattice as it is at 0 K, whether or not that survives to this temperature.", "The force constants were fitted to the forces in 78 randomly displaced supercells, with Born charges found by perturbation theory with r²SCAN.", "The strongest bonds set the cubic forces' share, which says little of a loosely held atom.", "The carriers' medians are weighted by the heat that each mode carries, and that of the free path needn't be the product of the other two. These medians follow whichever modes still carry the heat, so more scattering can raise them.", "Branches are counted from the lowest at each wavevector.", "The phonons' mesh has 4,913 wavevectors, and a listed mode's share of the heat is that of all its equivalent wavevectors together. The modes nearest Γ also stand for the longer waves that the mesh misses, so their shares, and those of the lowest frequencies, depend on the mesh.", "Tunnelling between branches is in the conductivity, and is left out of the shares of the heat and of the medians.", "The grains' walls are taken to scatter every phonon.", "Wavevectors q are in the reciprocal axes of the conventional cell.", "The values leave out spin–orbit coupling."], "caution": "The crystal's structure or ground state is in some doubt; see the notes after the results.", "values": {"conductivity_W_per_m_K": 8.4, "isotopically_pure_conductivity_W_per_m_K": 8.6, "conductivity_in_100_nm_grains_W_per_m_K": 6.1, "frequency_below_which_heat_is_carried_in_100_nm_grains_cm-1": {"50%": 91, "90%": 155}, "percent_of_heat_by_the_lowest_three_branches_in_100_nm_grains": 78, "lattice_thermal_diffusivity_mm2_per_s": 4.2, "isochoric_heat_capacity_MJ_per_m3_K": 2.0, "heat_carriers": {"median_free_path_nm": 23, "median_speed_km_per_s": 2.4, "median_lifetime_ps": 8.0, "percent_of_heat_capacity_that_carries_half_the_heat": 4.1}, "frequency_below_which_heat_is_carried_cm-1": {"50%": 78, "90%": 151}, "percent_of_heat_by_frequency_cm-1": {"0 to 20": 8, "20 to 40": 16, "40 to 60": 13, "60 to 80": 15, "80 to 100": 15, "100 to 120": 12, "120 to 140": 7, "140 to 160": 9, "160 to 180": 3, "over 180": 3}, "percent_of_heat_by_branch": {"1": 24, "2": 29, "3": 31, "4": 7, "5": 4, "6": 3, "7 to 9": 2}, "modes_that_carry_the_most_heat": [{"branch": 3, "at": "q = (1/17, 1/17, 1/17)", "equivalent_wavevectors": 8, "frequency_cm-1": 26, "speed_km_per_s": 4.7, "lifetime_ps": 78, "percent_of_heat": 4.1}, {"branch": 1, "at": "q = (1/17, 1/17, 1/17)", "equivalent_wavevectors": 8, "frequency_cm-1": 13, "speed_km_per_s": 2.5, "lifetime_ps": 180, "percent_of_heat": 2.6}, {"branch": 2, "at": "q = (1/17, 1/17, 1/17)", "equivalent_wavevectors": 8, "frequency_cm-1": 13, "speed_km_per_s": 2.5, "lifetime_ps": 180, "percent_of_heat": 2.6}, {"branch": 3, "at": "q = (2/17, 0, 0)", "equivalent_wavevectors": 6, "frequency_cm-1": 30, "speed_km_per_s": 4.7, "lifetime_ps": 53, "percent_of_heat": 2.0}, {"branch": 3, "at": "q = (3/17, 1/17, 1/17)", "equivalent_wavevectors": 24, "frequency_cm-1": 49, "speed_km_per_s": 4.6, "lifetime_ps": 15, "percent_of_heat": 1.6}, {"branch": 3, "at": "q = (3/17, 3/17, 1/17)", "equivalent_wavevectors": 24, "frequency_cm-1": 63, "speed_km_per_s": 4.4, "lifetime_ps": 15, "percent_of_heat": 1.4}, {"branch": 2, "at": "q = (2/17, 0, 0)", "equivalent_wavevectors": 6, "frequency_cm-1": 15, "speed_km_per_s": 2.4, "lifetime_ps": 130, "percent_of_heat": 1.3}, {"branch": 1, "at": "q = (2/17, 0, 0)", "equivalent_wavevectors": 6, "frequency_cm-1": 15, "speed_km_per_s": 2.4, "lifetime_ps": 130, "percent_of_heat": 1.3}], "heat_capacity_weighted_anharmonic_linewidth_percent_of_frequency": 1.0, "cubic_forces_at_classical_thermal_displacements_percent_of_harmonic": 18, "four_phonon_percent_of_heat_carrying_phonons_scattering": 6, "tunnelling_percent_of_conductivity": 1}, "structure": {"cell": {"a": 6.261}, "sites": [["Hf", "4a", 0, 0, 0], ["Ru", "4c", 0.25, 0.25, 0.25], ["Te", "4b", 0.5, 0.5, 0.5]], "relaxed_in": "r²SCAN", "starting_structure": "a calculated one from the Alexandria database"}, "ground_state": {"method": "r²SCAN", "program": "dft", "energy_above_hull_meV_per_atom": 65, "magnetic_order": "none"}, "notes_on_the_results": {"notes": ["The conductivity would be 8% higher without four-phonon scattering, and 2% lower in the relaxation-time approximation.", "Our own correction for the longest sound waves, which phono3py's mesh samples poorly, gives 7% of the conductivity.", "By the fitted force constants, the lowest optical mode at Γ is 159 cm⁻¹, with 51% of its kinetic energy on Te and 48% on Hf; and the lowest mode of the waves that double the cell, at L, is 95 cm⁻¹, moving the atoms mostly across the wavevector, with 48% of its kinetic energy on Hf, 31% on Ru and 22% on Te. A mode can be low because its atoms are heavy, so these shares needn't show which atom is held most loosely.", "A separate calculation of its harmonic spectrum, by frozen waves, found no imaginary mode at its own wavevectors.", "The remaining notes are on the crystal's structure and ground state.", "In r²SCAN, a gap as narrow as this crystal's is often half the real one, or less."]}, "run_times": {"this_property": ["Drawing of randomly displaced supercells: 1 s on 4 vCPUs (AMD EPYC).", "r²SCAN single point, 82 runs: from 10 s (21 atoms, 48 k-points) to 95 s (30 atoms, 80 k-points) on 16 vCPUs, summing to 43 min.", "r²SCAN DFPT permittivity and Born charges with their ground state (3 atoms, 9×9×9 k-mesh, further k-points of its own for the field's response): 40 s on 4 vCPUs (Intel Xeon).", "phono3py and FourPhonon, phonon Boltzmann transport with three-phonon scattering and randomly sampled four-phonon processes, after a fit of force constants to given forces (3 atoms, 4,913 three-phonon q-points): 71 s on 16 vCPUs (Intel Xeon).", "Together these used 12 vCPU-hours."]}}